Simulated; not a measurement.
{"formula": "Ba5Nb4O15", "space_group": "P-3m1", "property": "surface energy and band edges", "of": {"face": "(0 1 -1 1)", "terminations": ["BaO2, with O at 0.27 Å beneath it as cut", "O, with Ba at 0.10 Å beneath it as cut"]}, "method": {"name": "r²SCAN on a slab, with HSE06 for the band edges that are marked so", "program": "dft", "known_error": "In our tests on ten faces, ionisation energies were on average 0.4 eV off in HSE06 and 0.8 in r²SCAN, and up to 1.1 and 1.7 too low (MgO), and seven faces' affinities 0.3 and 0.4 eV off on average, and up to 0.9 and 1.2; the surface energy is untested."}, "notes": ["The band edges are the crystal's own, and leave out the face's states in the gap, which either side may hold.", "The cut breaks 26.8 Ba–O (2.72 to 3.25 Å) and 4.0 Nb–O (1.94 to 2.26 Å) bonds per nm², for the two new faces together.", "The slab's two sides differ, so its energy and stress are their means, and any pair of numbers is in the order of the terminations.", "The slab is bare and stoichiometric. A learned potential (PET-OMat) chose its cut and starting positions, from which r²SCAN relaxed it, with its middle held. A reconstruction may have been missed.", "The remaining notes are on the crystal's structure and ground state.", "In a wide-gap oxide of Ti, V, Nb, Ta, Mo or W, the gap in r²SCAN is typically 0 to 15% below the measured edge of absorption, by our tests."], "values": {"mean_surface_energy_J_per_m2": 1.0, "ionisation_energy_eV": [5.96, 3.82], "electron_affinity_eV": [2.75, 0.61], "ionisation_energy_hse06_eV": [6.65, 4.5], "electron_affinity_hse06_eV": [2.5, 0.35], "filled_surface_states_above_valence_top_eV": 0.68, "mean_tensile_surface_stress_averaged_over_directions_N_per_m": 1.2, "outer_atoms_move_out_from_slab_middle_A": [{"O": 0.05, "Ba": 0.11}, {"O": -0.26}]}, "structure": {"cell": {"a": 5.811, "c": 11.821}, "sites": [["Ba", "1a", 0, 0, 0], ["Ba", "2d", "1/3", "2/3", 0.2083], ["Ba", "2d", "1/3", "2/3", 0.5708], ["Nb", "2c", 0, 0, 0.317], ["Nb", "2d", "1/3", "2/3", 0.8948], ["O", "3e", 0.5, 0, 0], ["O", "6i", 0.1634, 0.8366, 0.3871], ["O", "6i", 0.1696, 0.8304, 0.8082]], "relaxed_in": "r²SCAN", "starting_structure": "a measured one from the Crystallography Open Database", "slab": {"atoms": 120, "thickness_A": 23.2, "surface_cell": {"a": 5.81, "b": 13.17, "gamma": 102.7}}}, "ground_state": {"method": "r²SCAN", "program": "dft", "energy_above_hull_meV_per_atom": 0, "magnetic_order": "none"}, "notes_on_the_results": {"notes": ["Another cut of this face gives 0.94 J/m², as the mean of its two sides."]}, "run_times": {"this_property": ["The learned potential PET-OMat, first guess at the structure, which DFT may not use (24 atoms): 10 s on 4 vCPUs (AMD EPYC).", "The learned potential PET-OMat, screening and relaxations of candidate slabs, 3 runs (at most 128 atoms): from 2.2 min (1 face) to 5.8 min (13 faces) on 16 vCPUs, summing to 11 min.", "r²SCAN relaxation in a fixed cell (24 atoms, 9 k-points, cell with vacuum, 5 steps): 31 s on 4 vCPUs (AMD EPYC).", "r²SCAN relaxation in a fixed cell, 7 runs (cell with vacuum): from 22 s (48 atoms, 9 k-points, 4 steps) to 28 min (120 atoms, 9 k-points, 8 steps) on 16 vCPUs, summing to 91 min.", "r²SCAN single point, 6 runs: from 6 s (24 atoms, 9 k-points, cell with vacuum) to 35 s (48 atoms, 16 k-points, cell with vacuum) on 4 vCPUs (AMD EPYC), summing to 95 s.", "r²SCAN single point, 11 runs (cell with vacuum): from 24 s (72 atoms, 3 k-points) to 4.2 min (120 atoms, 8 k-points) on 16 vCPUs, summing to 24 min.", "r²SCAN single point with band energies, 4 runs (cell with vacuum): from 17 s (48 atoms, 16 k-points, bands at 12 k-points) to 14 min (120 atoms, 8 k-points, bands at 18 k-points) on 16 vCPUs (AMD EPYC), summing to 35 min.", "r²SCAN single point with band energies (24 atoms, 36 k-points, bands at 1 k-point): 10 s on 4 vCPUs (AMD EPYC).", "HSE06 single point with band energies (24 atoms, 36 k-points, bands at 1 k-point): 74 s on 16 vCPUs (AMD EPYC).", "HSE06 single point, 4 runs (cell with vacuum): from 50 s (24 atoms, 9 k-points) to 65 min (72 atoms, 6 k-points) on 16 vCPUs, summing to 1.9 h.", "Together these used 74 vCPU-hours.", "These runs were for 4 cuts of its faces together."]}}